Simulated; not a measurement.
{"formula": "ZnSnP2", "space_group": "I-42d", "property": "the elastic constants, and the bulk, shear and Young's moduli", "method": {"name": "small strains, starting from the crystal as relaxed in SCAN", "program": "VASP 6.6.1", "run_in": "SCAN", "as_run": ["VASP strained the relaxed crystal, in SCAN."], "in_general": "The cell is strained slightly along each independent direction, its atoms are relaxed, and the elastic constants are read from the stresses, in the ground state's own method and magnetic order. The moduli are Hill's means for a dense polycrystal at 0 K. They say how a perfect crystal gives at first, and nothing of when it yields or breaks. Our DFT code, VASP or ABINIT gives the forces and stresses, and our own scripts fit the constants to them. Outside our DFT code they also relax the atoms, and they correct VASP's stress for its cutoff."}, "notes": ["VASP strained the relaxed crystal, in SCAN."], "values": {"bulk_modulus_in_GPa": 74, "shear_modulus_in_GPa": 44, "Young's_modulus_in_GPa": 110}, "structure": {"cell": {"a": 5.636, "c": 11.296}, "sites": [["Zn", "4a", 0, 0, 0], ["Sn", "4b", 0, 0, 0.5], ["P", "8d", 0.2272, 0.25, 0.125]], "relaxed_in": "SCAN", "starting_structure": "a calculated one from the Materials Project"}, "notes_on_the_results": {"notes": ["Elastic constants in GPa (atoms relaxed under strains of about 1%, x along a and y in the plane of a and b): C₁₁ = 113, C₁₂ = 54.4, C₁₃ = 54.4, C₃₃ = 116, C₄₄ = 56.8, C₆₆ = 56.4.", "A polycrystal, by Hill's mean: bulk modulus 74.2 GPa, shear modulus 43.8 GPa, Young's modulus 110 GPa, Poisson's ratio 0.25."]}, "run_times": {"this_calculation": ["The learned potential PET-OMat, finite-difference Hessian to precondition DFT's relaxation, 4 runs (8 atoms): 13 to 15 s each on 4 vCPUs (AMD EPYC), summing to 55 s.", "VASP, SCAN relaxation in a fixed cell for the elastic constants, 4 runs (8 atoms, 5×5×5 k-mesh): from 13 min (5 steps) to 26 min (4 steps) on 16 vCPUs, summing to 82 min.", "Together these used 22 vCPU-hours."]}}